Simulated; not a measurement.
{"formula": "Zr3Fe2Ga4", "space_group": "C2/m", "property": "altermagnetism and spin splitting", "method": {"name": "r²SCAN", "program": "dft", "known_error": "Its classing of a given order agreed with a second analysis for all 137 antiferromagnets in our tests, so it is as sure as the calculated order and structure."}, "notes": ["In the calculated order, spins are opposed in half of the Fe–Fe pairs at 3.36 Å and in all at 4.23 Å. The real crystal's pattern can be another.", "The remaining notes are on the crystal's structure and ground state.", "r²SCAN puts the magnetic metals Cr, Fe and Co too low in energy beside many of their compounds, so one that has been made can seem unstable, most of all where that element is among its competing phases.", "r²SCAN can give a metal moments that are too large, or that the real one lacks, and can choose the wrong order."], "caution": "The crystal's structure or ground state is in some doubt; see the notes after the results.", "structure": {"cell": {"a": 9.967, "b": 4.226, "c": 8.025, "beta": 115.14}, "sites": [["Zr", "2a", 0, 0, 0], ["Zr", "4i", 0.3462, 0, 0.3225], ["Fe", "4i", 0.3432, 0, 0.6736], ["Ga", "4i", 0.0739, 0, 0.3981], ["Ga", "4i", 0.2904, 0, 0.9429]], "relaxed_in": "r²SCAN", "starting_structure": "a calculated one from the Alexandria database"}, "values": {"is_altermagnet": false, "largest_spin_moment_within_a_sphere_μB": 2.59}, "ground_state": {"method": "r²SCAN", "program": "dft", "energy_above_hull_meV_per_atom": 83, "magnetic_order": "antiferromagnetic"}, "notes_on_the_results": {"notes": ["It isn't an altermagnet, since a translation takes one spin's atoms to the other's, which makes the two spins' bands the same at every k-point. None of the orders that were searched is one.", "The remaining notes are on the crystal's structure and ground state.", "A non-collinear magnetic order, of which none was calculated, is likely to be lower.", "In its magnetic order, a distortion strains the crystal by up to 0.3% and shifts atoms by up to 0.01 Å, which is averaged out in the structure that is given."]}}